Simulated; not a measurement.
{"formula": "Na3DyTm2S6", "space_group": "C2/m", "property": "refractive index and optical absorption", "method": {"name": "r²SCAN by independent particles, moved to HSE06's gap, without excitons, local fields, phonons or spin–orbit coupling", "program": "our DFT code", "known_error": "We have no test with 4f electrons held in the core, and in our tests on 54 other crystals with direct gaps over 1.2 eV, it missed the refractive index measured below the gap by 3% on average."}, "notes": ["The 4f electrons of Dy and Tm are held in the core, so every transition from or to them is missing, and the real crystal can absorb light below these onsets.", "The onsets share the error of HSE06's gap. In our tests on six semiconductors with 4f electrons in the core, HSE06's gap was narrower than the measured one, mostly an edge of absorption, by 0.35 eV on average and by up to 0.6.", "Coordinates of k are in the reciprocal axes of the conventional cell.", "The remaining notes are on the crystal's structure and ground state.", "Dy and Tm are calculated as trivalent, with their 4f electrons held in the core, so those moments and levels are left out. Their PAW files are pslibrary's, regenerated with an added f projector that was set by agreement with VASP.", "Tm's empty 4f level may really lie below the conduction band, and narrow the gap.", "The gap in r²SCAN is usually too narrow, unless a real 4f level lies inside it."], "values": {"refractive_index_at_long_wavelengths": 2.21, "electronic_permittivity": 4.87, "refractive_index_at_589_nm": 2.31, "refractive_index_at_589_nm_by_polarisation": {"perpendicular to the ab plane": 2.21, "along a": 2.35, "along b": 2.35}, "birefringence_at_long_wavelengths": 0.111, "birefringence_at_589_nm": 0.137, "abbe_number": 16, "onset_of_direct_absorption_at_1_per_μm_eV": 4.12, "onset_above_band_gap_eV": 0.87, "onset_of_direct_absorption_at_10_per_μm_eV": 4.19, "direct_absorption_at_589_nm_per_μm": 0, "efficiency_of_an_ideal_solar_cell_0.5_μm_thick_by_direct_absorption_percent": 0.0}, "structure": {"cell": {"a": 6.809, "b": 11.794, "c": 6.99, "beta": 108.95}, "sites": [["Na", "2a", 0, 0, 0], ["Na", "4g", 0, 0.3335, 0], ["Dy", "2d", 0, 0.5, 0.5], ["Tm", "4h", 0, 0.1667, 0.5], ["S", "4i", 0.2387, 0, 0.7264], ["S", "8j", 0.2438, 0.3316, 0.7261]], "relaxed_in": "r²SCAN", "starting_structure": "a calculated one from the Alexandria database"}, "ground_state": {"method": "r²SCAN", "program": "our DFT code", "energy_above_hull_meV_per_atom": 0, "magnetic_order_without_4f_moments": "none"}, "notes_on_the_results": {"notes": ["Every transition is moved up by 0.56 eV, which makes the least direct gap 3.66 eV, as in HSE06. The band gap in HSE06 is 3.25 eV, and without phonons nothing is absorbed between the two.", "The transition across r²SCAN's least direct gap, at a point near k = (0, 0.85, 0), is forbidden or nearly so: its Kane energy 2|p|²/m is under 0.01 eV. The first transition at that point whose mean Kane energy is 1 eV or more lies 0.62 eV higher.", "Direct absorption that is under 1 per μm, but can still matter in a thick piece, begins at the least direct gap of 3.66 eV.", "The polarisations' onsets lie close together: their spread, from where one reaches 1 per μm to where all do, is 0.04 eV.", "Up to 11 eV, the mean ε₂, smoothed by 0.1 eV, has peaks of 9.1 at 4.7 eV and 9.6 at 7.5 eV."]}, "run_times": {"this_property": ["Our DFT code, HSE06 single point with band energies (12 atoms, 36 k-points, bands at 4 k-points): 84 s on 16 vCPUs (Intel Xeon).", "Our DFT code, r²SCAN single point with independent-particle optics (12 atoms, 4×4×4 k-mesh, 114 bands, k·p interpolation between the k-points): 2.6 min on 4 vCPUs (Intel Xeon).", "Our DFT code, r²SCAN single point with independent-particle optics (12 atoms, 4×4×4 k-mesh, 1 k-point for the optics, 39 empty bands): 23 s on 4 vCPUs (Intel Xeon).", "Together these used 35 vCPU-minutes."]}}